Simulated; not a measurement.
{"formula": "Sc4GeSiN2", "space_group": "P-6m2", "property": "plasma frequency and Fermi velocity", "method": {"name": "r²SCAN", "program": "The DFT code and BoltzTraP2 26.3.1", "known_error": "In our tests on 28 metals, its plasma frequencies missed the measured ones by 13% in the median and were mostly too high, most of all in the magnets Fe and FeSn, at 1.7 and 2.6 times the measured."}, "notes": ["BoltzTraP2 interpolated the bands from 2320 irreducible k-points. The sums over the Fermi surface are at 300 K, without spin–orbit coupling. The plasma frequency is Drude's, unscreened. All electrons are taken to have one mean free path λ, which isn't calculated. Correlations that make electrons heavier are left out."], "values": {"plasma_frequency_eV": 3.98, "rms_fermi_velocity_1e5_m_per_s": 5.91, "resistivity_times_mean_free_path_1e-16_ohm_m2": 19.4, "lowest_plasma_frequency_eV": 1.64, "highest_plasma_frequency_eV": 4.74, "resistivity_times_mean_free_path_along_best_axis_1e-16_ohm_m2": 13.9, "resistivity_times_mean_free_path_along_worst_axis_1e-16_ohm_m2": 95.6}, "structure": {"cell": {"a": 3.228, "c": 13.459}, "sites": [["Sc", "2g", 0, 0, 0.3424], ["Sc", "2h", "1/3", "2/3", 0.1608], ["Ge", "1a", 0, 0, 0], ["Si", "1d", "1/3", "2/3", 0.5], ["N", "2i", "2/3", "1/3", 0.2506]], "relaxed_in": "r²SCAN", "starting_structure": "a calculated one from the Open Quantum Materials Database"}, "ground_state": {"method": "r²SCAN", "program": "dft", "energy_above_hull_meV_per_atom": 138, "magnetic_order": "none"}, "notes_on_the_results": {"notes": ["The plasma frequency is 4.74 eV in the ab plane and 1.64 along c, with a root mean square of 3.98. On their own k-mesh, these sums have 0.26 states per eV and atom at the Fermi level.", "The resistivity times λ is 13.9 × 10⁻¹⁶ Ω m² in the ab plane and 95.6 along c, with a harmonic mean of 19.4."]}, "run_times": {"this_property": ["r²SCAN single point with band energies, 2 runs (8 atoms, 432 k-points): 19 s (bands at 72 k-points) and 25 s (bands at 132 k-points) on 4 vCPUs (Intel Xeon).", "r²SCAN single point with band energies, 7 runs (8 atoms, 432 k-points): from 5 s (bands at 320 k-points) to 37 s (bands at 2,320 k-points) on 16 vCPUs, summing to 1.8 min.", "BoltzTraP2, band interpolation and Boltzmann transport, 5 runs (8 atoms, 5 bands): from 6 s (72 irreducible k-points) to 39 s (2,320 irreducible k-points) on 4 vCPUs (AMD EPYC), summing to 78 s.", "Together these used 37 vCPU-minutes."]}}